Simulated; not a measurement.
{"formula": "RbLi3(NO3)4", "space_group": "R32", "property": "Bader charges", "method": {"name": "r²SCAN, with Bader's analysis of the density", "program": "our DFT code", "known_error": "In our tests on over 100 crystals, our DFT code's and VASP's mean charges of an element differed by 0.01 e in the median, and by about 0.3 e at most, in perchlorates, where our DFT code's match a calculation with all the electrons."}, "notes": ["A Bader charge is not an oxidation state: in a salt it's usually smaller, and in an alloy it also counts how the atoms share the space.", "Our own script averages the atoms' charges, and gives any maximum of the density on a bond between two like atoms of a non-metal or metalloid to those atoms.", "The remaining notes are on the crystal's structure and ground state.", "The gap in r²SCAN is typically 20 to 30% too narrow, by our tests."], "values": {"mean_charges_e": {"Rb": 0.89, "Li": 0.93, "N": 0.9, "O": -0.61}, "mean_basin_volumes_Å3": {"Rb": 21.8, "Li": 3.4, "N": 5.7, "O": 14.7}}, "structure": {"cell": {"a": 9.78, "c": 8.375}, "sites": [["Rb", "3a", 0, 0, 0], ["Li", "9d", 0.5381, 0, 0], ["N", "3b", 0, 0, 0.5], ["N", "9e", 0.4564, 0, 0.5], ["O", "9e", 0.5857, 0, 0.5], ["O", "9e", 0.8717, 0, 0.5], ["O", "18f", -0.0001, 0.2122, 0.7917]], "relaxed_in": "r²SCAN", "starting_structure": "a calculated one from the Alexandria database"}, "ground_state": {"method": "r²SCAN", "program": "our DFT code", "energy_above_hull_meV_per_atom": 46, "magnetic_order": "none"}, "run_times": {"this_property": ["Our DFT code, r²SCAN single point with Bader charges (20 atoms, 176 k-points): 39 s on 4 vCPUs (Intel Xeon)."]}}